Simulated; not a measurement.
{"series": "Knocking H, kicked with any ligands of its own, off bare Si(100), with buckled dimers (p(2×2)), along the normal, after a modification (8 in the cell, or 6.8 per nm²)", "what_changes": "the modifier, and with it the site", "about": "These values are gathered from the members' own records, and the series may have further members that aren't given here. A pair of members is compared in the methods that have both. The methods disagree on it if two put it in opposite orders, each by more than any stated margin, and it's otherwise too close to tell if one is within that margin. Signs are counted likewise. A percentage is null where the mean size is within the margin. Agreement between methods doesn't show that they're right.", "quantities": [{"quantity": "the least kick that takes it off, in eV", "methods_and_checks": ["Molecular dynamics in r²SCAN in VASP, on few k-points, with each threshold found to within 3%. Where surfaces are compared, each has one site, chosen for its few bonds to the host, and beside a foreign atom if any is. It needn't be the easiest site. A group's atoms all get the same velocity, and the threshold for a recoil of just one of them could be quite different. A sample was searched again in other functionals. Three thresholds in r²SCAN were checked against electron-beam damage. A threshold's largest part is the energy to free an atom, which was checked by 24 elements' cohesive energies, without zero-point or spin–orbit terms. In r²SCAN those are a mean of 0.36 eV (6%) off, and the differences between elements 0.51 eV (25%), of which 94% have the right sign. The three thresholds meet the marks that were set beforehand, but those differences miss theirs, of 20%, so a comparison between elemental solids is rough."], "members": [{"member": "added H: H from atom 72, with 1 bond to Si", "r²SCAN": 3.61}, {"member": "added HBr: H from atom 56, with 1 bond to Si", "r²SCAN": 3.95}, {"member": "added HCl: H from atom 58, with 1 bond to Si", "r²SCAN": 3.79}, {"member": "added HF: H from atom 76, with 1 bond to Si", "r²SCAN": 3.63}]}, {"quantity": "the frozen removal energy, in eV", "methods_and_checks": ["In VASP, on few k-points. The energy to take the kicked atoms far away with every atom frozen, theirs and the slab's, as single points on the r²SCAN structure. The slab and the free atoms are each neutral, and each the lowest that a few starting spins led to. The other methods start from r²SCAN's electronic states, and only rVV10 has long-range dispersion. Nothing relaxes, so it's more than a desorption energy. It can't be measured."], "members": [{"member": "added H: H from atom 72, with 1 bond to Si", "r²SCAN": 3.51, "r²SCAN+rVV10": 3.52, "PBEsol": 3.51, "RPBE": 3.35, "HSE06": 3.49}, {"member": "added HBr: H from atom 56, with 1 bond to Si", "r²SCAN": 3.63, "r²SCAN+rVV10": 3.65, "PBEsol": 3.63, "RPBE": 3.41, "HSE06": 3.61}, {"member": "added HCl: H from atom 58, with 1 bond to Si", "r²SCAN": 3.45, "r²SCAN+rVV10": 3.47, "PBEsol": 3.46, "RPBE": 3.26, "HSE06": 3.44}, {"member": "added HF: H from atom 76, with 1 bond to Si", "r²SCAN": 3.51, "r²SCAN+rVV10": 3.52, "PBEsol": 3.52, "RPBE": 3.34, "HSE06": 3.5}], "agreement": {"margin": 0.1, "all methods": {"on_each_member's_sign": {"agree": 4, "disagree": 0}, "on_each_pair's_order": {"agree": 1, "disagree": 0, "too_close_to_tell": 5}}, "r²SCAN+rVV10 against r²SCAN": {"on_each_member's_sign": {"agree": 4, "disagree": 0}, "on_each_pair's_order": {"agree": 3, "disagree": 0, "too_close_to_tell": 3}, "mean_difference": 0.015, "mean_absolute_difference_as_percent_of_the_mean_size": 0.4, "mean_absolute_difference_in_changes_between_members_as_percent_of_their_mean_size": null}, "PBEsol against r²SCAN": {"on_each_member's_sign": {"agree": 4, "disagree": 0}, "on_each_pair's_order": {"agree": 3, "disagree": 0, "too_close_to_tell": 3}, "mean_difference": 0.005, "mean_absolute_difference_as_percent_of_the_mean_size": 0.1, "mean_absolute_difference_in_changes_between_members_as_percent_of_their_mean_size": null}, "RPBE against r²SCAN": {"on_each_member's_sign": {"agree": 4, "disagree": 0}, "on_each_pair's_order": {"agree": 1, "disagree": 0, "too_close_to_tell": 5}, "mean_difference": -0.185, "mean_absolute_difference_as_percent_of_the_mean_size": 5.2, "mean_absolute_difference_in_changes_between_members_as_percent_of_their_mean_size": null}, "HSE06 against r²SCAN": {"on_each_member's_sign": {"agree": 4, "disagree": 0}, "on_each_pair's_order": {"agree": 3, "disagree": 0, "too_close_to_tell": 3}, "mean_difference": -0.015, "mean_absolute_difference_as_percent_of_the_mean_size": 0.4, "mean_absolute_difference_in_changes_between_members_as_percent_of_their_mean_size": null}}}]}